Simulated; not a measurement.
{"formula": "Ag2CrO2", "space_group": "P-3m1", "property": "magnetic ordering temperature, exchange couplings and magnons", "method": {"name": "r²SCAN linear response, with a classical Monte Carlo", "program": "The DFT code and UppASD 6.0.2"}, "notes": ["These values belong to the calculated collinear order, which may well not be the real one, and another order would have others.", "The spins are turned slightly, with all the electrons free to relax, and the energy is mapped on E = −Σ J e·e over pairs of unit vectors, so a positive J favours parallel spins.", "The response leaves out the U with which the crystal was relaxed.", "The model leaves out anisotropy, which can hold a collinear order against a small gain.", "The Curie–Weiss temperature is much rougher than an ordering temperature, and can have the wrong sign where couplings compete.", "A coupling's neighbours are the number of such pairs that an atom of its first site has, on average.", "The remaining notes are on the crystal's structure and ground state.", "r²SCAN+U can choose the wrong magnetic order, or give one to a crystal that really has none."], "caution": "Some of these results are doubtful; see the notes after them.", "structure": {"cell": {"a": 2.952, "c": 8.665}, "sites": [["Ag", "2d", "1/3", "2/3", 0.3692], ["Cr", "1a", 0, 0, 0], ["O", "2d", "1/3", "2/3", 0.1154]], "relaxed_in": "r²SCAN+U (U = 1 eV on Cr)", "starting_structure": "a calculated one from the Materials Cloud three-dimensional crystals database, as copied in the data set Massive Atomic Diversity"}, "values": {"curie_temperature_K": null, "mean_field_temperature_K": null, "curie_weiss_temperature_K": 105, "model_keeps_the_order": false, "magnon_bandwidth_meV": null, "mean_spins_with_what_they_induce_μB": {"Cr": 2.82}, "chief_couplings": [{"pair": "Cr–Cr", "distance_Å": 2.95, "neighbours": 6, "J_meV": 2.45}, {"pair": "Cr–Cr", "distance_Å": 5.11, "neighbours": 6, "J_meV": 0.46}, {"pair": "Cr–Cr", "distance_Å": 5.9, "neighbours": 6, "J_meV": 0.42}, {"pair": "Cr–Cr", "distance_Å": 7.81, "neighbours": 12, "J_meV": -0.06}, {"pair": "Cr–Cr", "distance_Å": 8.67, "neighbours": 2, "J_meV": 1.62}, {"pair": "Cr–Cr", "distance_Å": 9.15, "neighbours": 12, "J_meV": 0.63}]}, "ground_state": {"method": "r²SCAN+U", "program": "dft", "energy_above_hull_meV_per_atom": 21, "magnetic_order": "ferromagnetic"}, "notes_on_the_results": {"notes": ["An oxide or a halide without a gap is often a false metal, whose couplings can be far from the real crystal's.", "In this calculation it is a metal.", "All of one atom's couplings add up to: Cr +27.2 meV. The model fades them out between 12 and 24 Å, and each sum is of the faded ones, though the chief couplings are given whole.", "Cooled in UppASD, the model ends in a spiral or canted state, 0.16 meV per spin below this order. That gain is 1.2% of the cooled state's energy. In that state the Cr–Cr pairs at 2.95 Å that are parallel in this order have a mean cosine of +0.96, and the Cr–Cr pairs at 5.90 Å that are parallel in this order have a mean cosine of +0.86.", "In a classical Monte Carlo (UppASD) the cooled state orders at 82 K, against 106 K in mean field. Since that state isn't the collinear order that was calculated, neither of its temperatures is given as a value. In one direction the order has next to no stiffness, so the Monte Carlo's figure depends much on the shape of the sample that was simulated, and isn't given as a value.", "The response is on a k-mesh of 1,734 points, with a smearing of 0.1 eV.", "A metal's distant couplings converge slowly. In our test on 142 metals of up to 16 atoms, by the force theorem, a k-mesh 1.5 times as fine, with the couplings faded out by 36 Å, changed the mean-field temperature by a median 1%. It changed those stiffnesses and magnon speeds that we would give as values by a median 3%, and one in ten by over 14%, and it reversed the order's stability against small turns in 9 of the metals.", "The remaining notes are on the crystal's structure and ground state.", "The crystal comes out as a metal with its U, which suits insulators: a U favours moments, and an order of charges or orbitals that would open a gap can be missed."]}, "run_times": {"this_property": ["r²SCAN single point (5 atoms, 243 k-points, spin-polarised, light settings): 6 s on 4 vCPUs (AMD EPYC).", "r²SCAN single point with exchange couplings (5 atoms, 1,734 k-points, spin-polarised): 12 min on 4 vCPUs (Intel Xeon).", "UppASD, classical Heisenberg Monte Carlo temperature scan with the model's ground state (1 spin and 452 couplings per cell, supercells of some thousands of spins): 15 min on 2 vCPUs (AMD EPYC).", "Together these used 79 vCPU-minutes."]}}